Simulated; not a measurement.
{"formula": "TlPmSiS4", "space_group": "P2_1/m", "property": "relaxed structure and formation energy", "method": {"name": "r²SCAN+rVV10", "program": "our DFT code"}, "notes": ["A learned potential took the relaxation's first steps, and DFT finished it. No distortion of lower symmetry was looked for, except any that an order of spins or orbitals brings, so the crystal may be unstable against one.", "The values with spin–orbit coupling rest on a further run, with no atom moved. All the others leave it out. In our tests on six compounds, our DFT code and VASP differed by 0.01 eV per atom on average in the coupling's effect on the formation energy.", "The hull is built from a list of measured and predicted phases of these elements, in the same method. Most of those were relaxed by a learned potential and then loosely by DFT, which in a few left the potential's cell as it was.", "The density takes Pm's mass number as 145.", "A label such as S1 counts that element's sites, in the structure's order.", "Our list of phases has no other structure of this formula, so none was compared.", "Pm is calculated as trivalent, with its 4f electrons held in the core, so their moment and levels are left out. Its PAW file is pslibrary's, regenerated with an added f projector that was set by agreement with VASP.", "Holding 4f in the core leaves false steps in formation energy from one lanthanide to the next. The energy above the hull mostly cancels these steps. A frozen 4f shell overstates the lanthanides' contraction. In our r²SCAN tests against measured cells, insulators' volumes were typically 2% too large with Pr or Nd and 1 to 2% too small with Dy to Tm, against 0.5% too large with Y, La or Lu.", "Promethium has no stable isotope, so this crystal is radioactive.", "The gap in r²SCAN+rVV10 is usually too narrow, but the 4f levels that are left out, above all Pr's and Tb's, can really lie inside a wide gap, and make the real one narrower still.", "Its values with spin–orbit coupling are our DFT code's without it, plus the changes that VASP finds in r²SCAN, since our DFT code can't add it with our PAW files that hold 4f electrons in the core."], "structure": {"cell": {"a": 6.453, "b": 6.515, "c": 8.61, "beta": 108.02}, "sites": [["Tl", "2e", 0.2337, 0.25, 0.4327], ["Pm", "2e", 0.2668, 0.25, 0.9467], ["Si", "2e", 0.7126, 0.25, 0.8154], ["S", "2e", 0.9026, 0.25, 0.0665], ["S", "2e", 0.9053, 0.25, 0.659], ["S", "4f", 0.5038, 0.0037, 0.2229]], "relaxed_in": "r²SCAN+rVV10", "before_relaxation": {"source": "a calculated one from the Alexandria database", "space_group": "P2_1/m", "cell": {"a": 6.544, "b": 6.576, "c": 8.819, "beta": 107.01}, "sites": [["Tl", "2e", 0.235, 0.25, 0.4301], ["Pm", "2e", 0.268, 0.25, 0.9471], ["Si", "2e", 0.7202, 0.25, 0.8228], ["S", "2e", 0.9062, 0.25, 0.0665], ["S", "2e", 0.9141, 0.25, 0.6693], ["S", "4f", 0.495, 0.0023, 0.2147]]}}, "values": {"formation_energy_eV_per_atom": -1.371, "energy_above_hull_meV_per_atom": 0, "band_gap_eV": 2.74, "gap_is_direct": false, "least_direct_gap_eV": 2.81, "density_g_per_cm3": 4.88, "volume_Å3_per_atom": 24.59, "magnetic_order_without_4f_moments": "none", "formation_energy_with_spin_orbit_eV_per_atom": -1.35, "band_gap_with_spin_orbit_eV": 2.71, "least_direct_gap_with_spin_orbit_eV": 2.78, "dimensions_of_bonding": 3, "is_polar": false, "nearest_neighbours_Å": {"Si–S": 2.1, "Pm–S": 2.83, "Tl–S": 3.21}, "neighbours": {"Tl": "8 S at 3.21 to 3.41 Å", "Pm": "8 S (6 at 2.83 to 2.90 and 2 at 3.43 Å) and 2 Si at 3.40 Å [1 more S at 3.91 Å]", "Si": "4 S (1 at 2.10, 2 at 2.12 and 1 at 2.13 Å) [SiS₄ tetrahedron, angles 102 to 113°]", "S1": "1 Si at 2.13 Å, 3 Pm (1 at 2.84 and 2 at 3.43 Å) and 1 Tl at 3.21 Å", "S2": "1 Si at 2.10 Å, 1 Pm at 2.83 Å and 3 Tl (1 at 3.29 and 2 at 3.41 Å)", "S3": "1 Si at 2.12 Å, 2 Pm at 2.88 and 2.90 Å and 2 Tl at 3.29 and 3.36 Å"}, "shortest_distances_of_other_pairs_Å": {"Tl–Si": 3.76}, "lowest_mixture_of_other_formulas": [{"formula": "Pm2SiS5", "space_group": "P2_1/c", "share_of_atoms": 0.571, "formation_energy_eV_per_atom": -1.833, "structure_is_by_analogy": true}, {"formula": "Tl2SiS3", "space_group": "P-1", "share_of_atoms": 0.429, "formation_energy_eV_per_atom": -0.691, "structure_is_from": "the Materials Project"}], "energy_above_that_mixture_meV_per_atom": -28}, "notes_on_the_results": {"notes": ["Through its 8 S, Tl shares faces with 2 Pm, edges with 4 Tl, 2 Pm and 3 Si, and corners with 2 Tl, 4 Pm and 2 Si. Through its 8 S, Pm shares faces with 2 Tl, edges with 2 Tl, 4 Pm and 4 Si, and corners with 4 Tl and 2 Pm. Through its 4 S, Si shares edges with 3 Tl and 4 Pm, and corners with 2 Tl.", "The formation energy is relative to hcp Tl, double hcp Pm, diamond Si and orthorhombic S₈.", "No moments survive from a start with parallel spins.", "The band gap is indirect, from Γ to the zone-boundary point k = (0.5, 0, −0.5). The least direct gap lies at the zone-boundary point k = (0.5, 0, −0.5). Here k is in the reciprocal axes of the conventional cell.", "In VASP's r²SCAN, the gap with spin–orbit coupling is 2.74 eV, against 2.78 eV without it."], "on_the_method": {"known_error": "On compounds with a large volume per atom in our tests, it missed measured formation enthalpies by 0.06 eV per atom and volumes by 1.7% on average. Its competing phases and elements may have used any of our builds. Put on one zero, their energies agreed within 0.13 meV per atom in nine of ten, but about one magnetic run in fifty ended in another state."}}, "run_times": {"relaxation_and_ground_state": ["The learned potential PET-OMat, first guess at the structure, which DFT may not use (14 atoms): 11 s on 4 vCPUs (AMD EPYC).", "Our DFT code, r²SCAN+rVV10 single point (14 atoms, 30 k-points, spin-polarised): 16 s on 4 vCPUs (Intel Xeon).", "Our DFT code, r²SCAN+rVV10 relaxation, 2 runs (14 atoms): 11 s (120 k-points, 2 steps) and 20 s (30 k-points, 7 steps) on 16 vCPUs (Intel Xeon).", "Our DFT code, r²SCAN+rVV10 single point with band energies, 2 runs (14 atoms, 30 k-points): 8 s (bands at 28 k-points) and 18 s (bands at 75 k-points) on 16 vCPUs (Intel Xeon)."]}}